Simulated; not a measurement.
{"formula": "Er2Os3Ga10", "space_group": "P4/mbm", "property": "Bader charges", "method": {"name": "r²SCAN, with Bader's analysis of the density", "program": "our DFT code", "known_error": "In our tests on ten compounds of lanthanides with 4f in the core, our DFT code's charge on the lanthanide was 0.03 to 0.08 e higher than VASP's, and no other element's differed by more."}, "notes": ["Sites are numbered by element in the order of the structure's list, and are given only where an element's atoms differ by 0.05 e or more.", "A Bader charge is not an oxidation state: in a salt it's usually smaller, and in an alloy it also counts how the atoms share the space.", "Our own script averages the atoms' charges, and gives any maximum of the density on a bond between two like atoms of a non-metal or metalloid to those atoms.", "Electrons between the atoms, as in an electride, count as an atom's unless the density has a maximum there.", "The values leave out spin–orbit coupling.", "The remaining notes are on the crystal's structure and ground state.", "Er is calculated as trivalent, with its 4f electrons held in the core, so their moment and levels are left out. Its PAW file is pslibrary's, regenerated with an added f projector that was set by agreement with VASP.", "The ground state's values with spin–orbit coupling are our DFT code's without it, plus the changes that VASP finds in r²SCAN, since our DFT code can't add it with our PAW files that hold 4f electrons in the core."], "structure": {"cell": {"a": 8.806, "c": 6.355}, "sites": [["Er", "4g", 0.1829, 0.6829, 0], ["Os", "2a", 0, 0, 0], ["Os", "4h", 0.1787, 0.6787, 0.5], ["Ga", "4f", 0, 0.5, 0.2844], ["Ga", "16l", 0.061, 0.2069, 0.2935]], "relaxed_in": "r²SCAN", "starting_structure": "a calculated one from the Materials Project"}, "values": {"mean_charges_e": {"Er": 1.56, "Os": -1.25, "Ga": 0.06}, "charges_of_unlike_sites_e": {"Os1": -1.36, "Os2": -1.2, "Ga1": -0.19, "Ga2": 0.13}, "mean_basin_volumes_Å3": {"Er": 15.1, "Os": 21.2, "Ga": 15.3}}, "ground_state": {"method": "r²SCAN", "program": "our DFT code", "energy_above_hull_meV_per_atom": 0, "magnetic_order_without_4f_moments": "none"}, "run_times": {"this_property": ["Our DFT code, r²SCAN single point with Bader charges (30 atoms, 180 k-points): 61 s on 16 vCPUs (AMD EPYC)."]}}